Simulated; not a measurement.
{"series": "Permittivity and gap: perovskite LaMO₃, as a (111) film at 0% biaxial strain", "what_changes": "M", "about": "These values are gathered from the members' own records, and the series may have further members that aren't given here. A pair of members is compared in the methods that have both. The methods disagree on it if two put it in opposite orders, each by more than any stated margin, and it's otherwise too close to tell if one is within that margin. Signs are counted likewise. A percentage is null where the mean size is within the margin. Agreement between methods doesn't show that they're right.", "quantities": [{"quantity": "1000 over the static permittivity normal to the film", "methods_and_checks": ["DFT in VASP at 0 K, in small ordered cells, from structures that the learned potential PET-MAD proposed. Each functional has its own relaxations. A ferroelectric cell's permittivity is that of one frozen domain. So a dopant or strain that makes it more polar can lower it here, and yet raise it at room temperature, by bringing the Curie point nearer. No such permittivity has a check against measurements. Of the checks against measurements that bear on such cells, r²SCAN+rVV10 passed 2 and missed 1, as the members' records say."], "members": [{"member": "Al", "note": "Its own record lists a doubt.", "r²SCAN+rVV10": 39.2, "PBEsol": 39.4, "LDA": 41.0}, {"member": "Lu", "r²SCAN+rVV10": 32.8, "PBEsol": 31.0, "LDA": 32.6}, {"member": "Sc", "note": "Its own record lists a doubt.", "r²SCAN+rVV10": 33.7, "PBEsol": 32.0, "LDA": 34.0}], "agreement": {"margin": 0.5, "all methods": {"on_each_member's_sign": {"agree": 3, "disagree": 0}, "on_each_pair's_order": {"agree": 3, "disagree": 0}}, "PBEsol against r²SCAN+rVV10": {"on_each_member's_sign": {"agree": 3, "disagree": 0}, "on_each_pair's_order": {"agree": 3, "disagree": 0}, "mean_difference": -1.1, "mean_absolute_difference_as_percent_of_the_mean_size": 3.5, "mean_absolute_difference_in_changes_between_members_as_percent_of_their_mean_size": 31.2}, "LDA against r²SCAN+rVV10": {"on_each_member's_sign": {"agree": 3, "disagree": 0}, "on_each_pair's_order": {"agree": 3, "disagree": 0}, "mean_difference": 0.633, "mean_absolute_difference_as_percent_of_the_mean_size": 2.2, "mean_absolute_difference_in_changes_between_members_as_percent_of_their_mean_size": 31.2}}}, {"quantity": "1000 over the mean static permittivity", "methods_and_checks": ["DFT in VASP at 0 K, in small ordered cells, from structures that the learned potential PET-MAD proposed. Each functional has its own relaxations. A ferroelectric cell's permittivity is that of one frozen domain. So a dopant or strain that makes it more polar can lower it here, and yet raise it at room temperature, by bringing the Curie point nearer. No such permittivity has a check against measurements. Of the checks against measurements that bear on such cells, r²SCAN+rVV10 passed 2 and missed 1, as the members' records say."], "members": [{"member": "Al", "note": "Its own record lists a doubt.", "r²SCAN+rVV10": 38.0, "PBEsol": 37.2, "LDA": 39.2}, {"member": "Lu", "r²SCAN+rVV10": 33.8, "PBEsol": 32.0, "LDA": 33.7}, {"member": "Sc", "note": "Its own record lists a doubt.", "r²SCAN+rVV10": 32.9, "PBEsol": 30.8, "LDA": 33.0}], "agreement": {"margin": 0.5, "all methods": {"on_each_member's_sign": {"agree": 3, "disagree": 0}, "on_each_pair's_order": {"agree": 3, "disagree": 0}}, "PBEsol against r²SCAN+rVV10": {"on_each_member's_sign": {"agree": 3, "disagree": 0}, "on_each_pair's_order": {"agree": 3, "disagree": 0}, "mean_difference": -1.57, "mean_absolute_difference_as_percent_of_the_mean_size": 4.5, "mean_absolute_difference_in_changes_between_members_as_percent_of_their_mean_size": 25.5}, "LDA against r²SCAN+rVV10": {"on_each_member's_sign": {"agree": 3, "disagree": 0}, "on_each_pair's_order": {"agree": 3, "disagree": 0}, "mean_difference": 0.4, "mean_absolute_difference_as_percent_of_the_mean_size": 1.3, "mean_absolute_difference_in_changes_between_members_as_percent_of_their_mean_size": 25.5}}}, {"quantity": "the permittivity between fields of ±1 MV/cm normal to the film", "methods_and_checks": ["DFT in VASP at 0 K, in small ordered cells, from structures that the learned potential PET-MAD proposed. Each functional has its own relaxations. For such cells it has no check against measurements."], "members": [{"member": "Al", "note": "Its own record lists a doubt.", "r²SCAN+rVV10": 25.6, "PBEsol": 25.4, "LDA": 24.4}, {"member": "Lu", "r²SCAN+rVV10": 30.7, "PBEsol": 32.2, "LDA": 30.7}, {"member": "Sc", "note": "Its own record lists a doubt.", "r²SCAN+rVV10": 29.6, "PBEsol": 31.4, "LDA": 29.5}], "agreement": {"margin": 0.9, "all methods": {"on_each_member's_sign": {"agree": 3, "disagree": 0}, "on_each_pair's_order": {"agree": 2, "disagree": 0, "too_close_to_tell": 1}}, "PBEsol against r²SCAN+rVV10": {"on_each_member's_sign": {"agree": 3, "disagree": 0}, "on_each_pair's_order": {"agree": 2, "disagree": 0, "too_close_to_tell": 1}, "mean_difference": 1.03, "mean_absolute_difference_as_percent_of_the_mean_size": 4.1, "mean_absolute_difference_in_changes_between_members_as_percent_of_their_mean_size": 39.2}, "LDA against r²SCAN+rVV10": {"on_each_member's_sign": {"agree": 3, "disagree": 0}, "on_each_pair's_order": {"agree": 3, "disagree": 0}, "mean_difference": -0.433, "mean_absolute_difference_as_percent_of_the_mean_size": 1.5, "mean_absolute_difference_in_changes_between_members_as_percent_of_their_mean_size": 23.5}}}, {"quantity": "the gap, in eV", "methods_and_checks": ["DFT in VASP at 0 K, in small ordered cells, from structures that the learned potential PET-MAD proposed. Each functional has its own relaxations, but for the hybrids and any G₀W₀, which are on the r²SCAN+rVV10 structures. Of the checks against measurements that bear on such cells, HSE06 passed 1 and missed none, as the members' records say."], "members": [{"member": "Al", "note": "Its own record lists a doubt.", "r²SCAN+rVV10": 4.19, "PBEsol": 3.73, "LDA": 3.72, "HSE06": 5.15, "dielectric-dependent hybrid": 5.53}, {"member": "Lu", "r²SCAN+rVV10": 5.14, "PBEsol": 4.53, "LDA": 4.47, "HSE06": 6.59, "dielectric-dependent hybrid": 6.98}, {"member": "Sc", "note": "Its own record lists a doubt.", "r²SCAN+rVV10": 4.46, "PBEsol": 3.88, "LDA": 3.85, "HSE06": 5.82, "dielectric-dependent hybrid": 6.02}], "agreement": {"margin": 0.02, "all methods": {"on_each_member's_sign": {"agree": 3, "disagree": 0}, "on_each_pair's_order": {"agree": 3, "disagree": 0}}, "PBEsol against r²SCAN+rVV10": {"on_each_member's_sign": {"agree": 3, "disagree": 0}, "on_each_pair's_order": {"agree": 3, "disagree": 0}, "mean_difference": -0.55, "mean_absolute_difference_as_percent_of_the_mean_size": 12.0, "mean_absolute_difference_in_changes_between_members_as_percent_of_their_mean_size": 15.8}, "LDA against r²SCAN+rVV10": {"on_each_member's_sign": {"agree": 3, "disagree": 0}, "on_each_pair's_order": {"agree": 3, "disagree": 0}, "mean_difference": -0.583, "mean_absolute_difference_as_percent_of_the_mean_size": 12.7, "mean_absolute_difference_in_changes_between_members_as_percent_of_their_mean_size": 21.1}, "HSE06 against r²SCAN+rVV10": {"on_each_member's_sign": {"agree": 3, "disagree": 0}, "on_each_pair's_order": {"agree": 3, "disagree": 0}, "mean_difference": 1.26, "mean_absolute_difference_as_percent_of_the_mean_size": 27.3, "mean_absolute_difference_in_changes_between_members_as_percent_of_their_mean_size": 51.6}, "dielectric-dependent hybrid against r²SCAN+rVV10": {"on_each_member's_sign": {"agree": 3, "disagree": 0}, "on_each_pair's_order": {"agree": 3, "disagree": 0}, "mean_difference": 1.58, "mean_absolute_difference_as_percent_of_the_mean_size": 34.4, "mean_absolute_difference_in_changes_between_members_as_percent_of_their_mean_size": 52.6}}}]}